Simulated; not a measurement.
{"formula": "TlHg2InBr4", "space_group": "P1", "property": "electric field gradients and quadrupole couplings", "method": {"name": "r²SCAN+rVV10", "program": "dft", "known_error": "These runs use's own PAW data, which differ from the ground state's."}, "notes": ["The gradients are for atoms at rest. Vzz is the tensor's principal value of largest size. A coupling is the size of eQVzz/h, for the isotope's tabulated quadrupole moment Q (Stone, IAEA, INDC(NDS)-0833, 2021). A site's number counts its element's sites in the structure's order.", "Spin–orbit coupling is left out, which can move the gradients at and beside Tl, Hg and In. In our tests it moved some heavy elements' by next to nothing, and Bi's in Bi₂Se₃ by over half.", "The remaining notes are on the crystal's structure and ground state.", "Without spin–orbit coupling, the gap in r²SCAN+rVV10 of a halide of Tl or Pb is typically about 10% too narrow.", "With spin–orbit coupling a gap in r²SCAN+rVV10 is usually too narrow, so it needn't be nearer the real one than the gap without."], "caution": "Some of these results are doubtful; see the notes after them.", "values": {"sites": {"Tl": {"Vzz_1e21_V_per_m2": -10.6, "asymmetry": 0.24}, "Hg1": {"Vzz_1e21_V_per_m2": -6.21, "asymmetry": 0.62, "Vzz_axis": "towards a neighbouring Hg", "isotope": "201Hg", "quadrupole_coupling_size_MHz": 58.1, "highest_NQR_line_MHz": 30.9}, "Hg2": {"Vzz_1e21_V_per_m2": 3.93, "asymmetry": 0.91, "Vzz_axis": "at 87° to its shortest bond (to Hg)", "isotope": "201Hg", "quadrupole_coupling_size_MHz": 36.8, "highest_NQR_line_MHz": 20.8}, "In": {"Vzz_1e21_V_per_m2": 3.63, "asymmetry": 0.96, "isotope": "115In", "quadrupole_coupling_size_MHz": 67.8, "highest_NQR_line_MHz": 10.4}, "Br1": {"Vzz_1e21_V_per_m2": 35.9, "asymmetry": 0.26, "isotope": "79Br", "quadrupole_coupling_size_MHz": 268, "highest_NQR_line_MHz": 136}, "Br2": {"Vzz_1e21_V_per_m2": 37.3, "asymmetry": 0.18, "isotope": "79Br", "quadrupole_coupling_size_MHz": 278, "highest_NQR_line_MHz": 140}, "Br3": {"Vzz_1e21_V_per_m2": 29.6, "asymmetry": 0.3, "isotope": "79Br", "quadrupole_coupling_size_MHz": 221, "highest_NQR_line_MHz": 112}, "Br4": {"Vzz_1e21_V_per_m2": 33.5, "asymmetry": 0.1, "isotope": "79Br", "quadrupole_coupling_size_MHz": 250, "highest_NQR_line_MHz": 125}}}, "structure": {"cell": {"a": 6.764, "b": 6.447, "c": 6.77, "alpha": 88.84, "beta": 98.7, "gamma": 113.58}, "sites": [["Tl", "1a", 0, 0, 0], ["Hg", "1a", 0.1728, 0.5286, 0.1751], ["Hg", "1a", 0.6833, 0.6655, 0.2776], ["In", "1a", 0.5467, 0.2675, 0.7203], ["Br", "1a", -0.1021, 0.3094, 0.6131], ["Br", "1a", 0.2079, -0.0149, 0.5125], ["Br", "1a", 0.55, 0.1221, 1.0733], ["Br", "1a", 0.5162, 0.6438, 0.7375]], "relaxed_in": "r²SCAN+rVV10", "starting_structure": "a calculated one from the Alexandria database"}, "ground_state": {"method": "r²SCAN+rVV10", "program": "dft", "energy_above_hull_meV_per_atom": 96, "magnetic_order": "none"}, "notes_on_the_results": {"notes": ["We haven't compared a gradient at Tl, Hg1 and Hg2 with measurement, so the known error doesn't cover it.", "Where the asymmetry is near 1, Vzz's sign and axis say little.", "The remaining notes are on the crystal's structure and ground state.", "The crystal's relaxation moved far from the starting structure.", "Started from a learned potential's guess instead, DFT relaxes the crystal into another form, with space group P1 and 33.35 Å³ per atom, which is 4 meV per atom lower."]}, "run_times": {"this_property": ["r²SCAN+rVV10 single point with electric field gradients (8 atoms, 150 k-points): 27 s on 4 vCPUs (Intel Xeon)."]}}